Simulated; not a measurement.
{"formula": "ZrO2", "space_group": "Fm-3m", "property": "the electronic and static permittivities, Born charges and optical vibrations at Γ", "method": {"name": "the dielectric response, starting from the crystal as relaxed in HSE06+D3", "program": "our DFT code", "run_in": "HSE06+D3", "as_run": ["Our DFT code calculated the response to a field and the vibrations at Γ by perturbation theory in HSE06+D3, for the relaxed crystal."], "by_quantity": ["birefringence: HSE06+D3, of the electrons alone, at long wavelengths; in size", "refractive index: HSE06+D3, of the electrons alone, at long wavelengths"], "in_general": "Perturbation theory gives the electronic permittivity and, except in most magnets, the Born charges. Where it can't take the ground state's functional, another stands in. Harmonic vibrations give the ions' part. Against measurements, r²SCAN's electronic permittivity was typically 5% off (HSE06's 2%), at worst 31% high or 66% low, and the top frequency 3%. Across 120 crystals, r²SCAN's static permittivity was typically 4% off below 20, and 21% above. Our DFT code gives the electrons' response and force constants. A repeat uses VASP. Our own scripts take slopes where runs give only forces or Berry phases, impose symmetry and sum rules, find the modes, and apply Gonze and Lee's formulas.", "caveats": ["Pure ZrO₂ is cubic only when very hot. Cubic crystals measured at room temperature usually hold Y or Ca, with O vacancies. This is the pure oxide."]}, "notes": ["Our DFT code calculated the response to a field and the vibrations at Γ by perturbation theory in HSE06+D3, for the relaxed crystal."], "structure": {"cell": {"a": 5.037}, "sites": [["Zr", "4a", 0, 0, 0], ["O", "8c", 0.25, 0.25, 0.25]], "relaxed_in": "HSE06+D3", "starting_structure": "a measured one from the Crystallography Open Database"}, "values": {"electronic_permittivity": 4.9, "static_permittivity": 31.3, "refractive_index": 2.213, "birefringence": 0, "lowest_optical_vibration_at_Γ_in_cm⁻¹": 276, "highest_vibration_at_Γ_without_the_longitudinal_shift_in_cm⁻¹": 597, "highest_vibration_at_Γ_with_the_longitudinal_shift_in_cm⁻¹": 698}, "notes_on_the_results": {"notes": ["Electronic permittivity ε∞, with the ions held: 4.90. Well below the gap and above the vibrations, the mean gives a refractive index of 2.213.", "Born charges in e, as means over directions: Zr +5.56, O −2.78.", "Static permittivity, with the ions free and the cell held: 31.3. The ions' part comes from the vibration at 276 cm⁻¹, whose kinetic energy is 74% O and 26% Zr.", "Optical vibrations at Γ, without the longitudinal shift, in cm⁻¹: 276* (×3), 597 (×3). Those marked * are infrared-active. The lowest one's kinetic energy is 74% O and 26% Zr, and the highest one's 100% O. With the field that a long polar wave brings, the highest frequency in any direction is 698 cm⁻¹, and that vibration's kinetic energy is 74% O and 26% Zr."]}, "run_times": {"this_calculation": ["Our DFT code, HSE06+D3 DFPT Γ-point phonons with their ground state (3 atoms, 7×7×7 k-mesh): 23 s on 16 vCPUs (AMD EPYC).", "Our DFT code, HSE06 single point (3 atoms, 4×4×4 k-mesh): 6 s on 16 vCPUs (AMD EPYC).", "Our DFT code, HSE06 DFPT permittivity and Born charges with their ground state (3 atoms, 4×4×4 k-mesh, 4×4×4 k-mesh for the field's response in a reduced basis, 4×4×4 k-mesh for the exact exchange in that response): 12 s on 16 vCPUs (AMD EPYC).", "Together these used 11 vCPU-minutes."]}}